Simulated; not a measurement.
{"material": "amorphous Hf₇₆Ti₂₄ oxide", "family": "optical oxide films and glasses", "design": {"base": "Hf", "second": "Ti", "second_percent": 24, "third": null, "third_percent": 0, "fourth": null, "fourth_percent": 0}, "nominal_atomic_percent": {"Hf": 25.33, "O": 66.67, "Ti": 8.0}, "method": "One cell of this glass, which learned potentials quenched from the melt and DFT then relaxed. One cell's values scatter about the glass's. Springs kept the hot anions from pairing. So fast a quench leaves more disorder than a real glass has, and the composition may really crystallise or unmix. VASP then calculated the cells in r²SCAN+rVV10 at one k-point, without spin. A learned potential proposes how the ions follow a strain or a field, and directions in which it slides are pinned. That can leave one cell's modulus a fifth too high. The moduli are Voigt's averages, an upper bound. Neighbours are counted within 1.32 times the cation's usual distance to its three nearest anions, and their means are over the cations. The mean bond length averages each kind of bond's median. The formation energy is from the elements' crystals and molecules, with no correction. The electrons' responses are plain r²SCAN's. The spectrum is of independent electrons on a finer mesh, with the empty bands raised by HSE06's shift. Tauc's line is fitted where α is 30,000 to 200,000 per cm, and no gap is given where it ends well below the cells' lowest transitions. The index is at 633 nm, from ε∞ in a finite field, with that spectrum's dispersion.", "check_against_measurements": {"summary": "Against measurements on dense films and bulk glasses of oxides and oxynitrides, this method's mean error, and its root-mean-square error in a change, were: density 1% low and 5% (45 cases); Young's modulus 18% low and 21% (29 cases); index 1% high and 3% (34 cases); dielectric constant κ 3% low and 37% (76 cases); Tauc gap 13% low and 23% (31 cases, and 1 with no value). Over amorphous materials of all sorts, they were 1% high and 2% for 50 bond lengths, and 1% high and 13% for 53 coordination numbers. No formation energy or thermal conductivity was compared.", "properties": {"density": {"bar": "met", "least_change_taken_as_resolved": "12%"}, "Young's modulus": {"bar": "missed, with an error in a change of 21% (23% among films), against a bar of 11% and 64% for predicting no change", "least_change_taken_as_resolved": "26%"}, "refractive index": {"bar": "missed, with an error in a change of 4.1% among films, against a bar of 3.5% and 19% for predicting no change", "least_change_taken_as_resolved": "7%"}, "dielectric constant κ": {"bar": "missed, with an error in a change of 37% (45% among films), against a bar of 15% and 90% for predicting no change", "least_change_taken_as_resolved": "57%"}, "Tauc gap": {"bar": "missed, with an error in a change of 23%, against a bar of 9% and 39% for predicting no change", "least_change_taken_as_resolved": "26%"}, "mean bond length": {"bar": "missed, with an error in a change of 2.7% among films, against a bar of 2% and 22% for predicting no change", "least_change_taken_as_resolved": "4%"}, "mean coordination number": {"bar": "missed, with an error in a change of 13% (15% among films), against a bar of 10% and 69% for predicting no change", "least_change_taken_as_resolved": "17%"}}}, "atoms_in_the_cell": {"Hf": 26, "O": 68, "Ti": 8}, "density_g_per_cm3": 8.549, "youngs_modulus_gpa": 156.312, "mean_coordination": 6.529, "mean_bond_length_angstrom": 2.087, "formation_energy_ev_per_atom": -3.649, "static_dielectric_constant": 23.771, "refractive_index": 2.202, "tauc_gap_ev": 3.956, "bulk_modulus_gpa": 151.408, "shear_modulus_gpa": 58.855, "electronic_dielectric_constant": 4.669, "hse06_gap_between_levels_at_gamma_ev": 3.946, "failures": [], "structure_from_the_learned_potential": {"cubic_cell_side_angstrom": 10.614, "positions_angstrom": {"Hf": [[0.479, 7.011, 7.382], [6.308, 2.661, 5.323], [8.562, 2.446, 2.218], [9.461, 9.936, 1.815], [1.925, 0.219, 2.644], [6.202, 10.23, 7.46], [7.098, 0.524, 10.534], [5.406, 10.46, 3.649], [8.699, 2.093, 7.718], [1.303, 3.319, 7.708], [6.78, 3.748, 10.108], [8.997, 4.691, 5.181], [6.993, 6.528, 7.236], [3.754, 5.9, 0.611], [3.259, 0.364, 6.143], [0.545, 2.182, 4.792], [3.26, 4.441, 5.157], [6.054, 4.946, 2.639], [8.268, 10.567, 4.778], [8.836, 8.506, 9.183], [10.612, 7.457, 3.993], [0.773, 7.701, 0.768], [4.159, 9.308, 0.228], [1.007, 0.468, 9.628], [3.449, 7.759, 3.426], [0.727, 4.348, 2.379]], "O": [[7.617, 6.136, 5.455], [3.354, 6.483, 5.043], [1.593, 6.874, 2.735], [6.549, 9.666, 5.412], [0.678, 9.228, 2.536], [2.256, 2.368, 6.036], [5.353, 4.628, 0.786], [3.617, 5.493, 9.343], [7.294, 1.133, 6.462], [1.261, 8.229, 5.562], [10.115, 8.867, 7.519], [2.906, 10.422, 9.728], [4.049, 1.993, 0.58], [1.14, 0.785, 0.928], [9.567, 7.786, 2.019], [4.935, 6.619, 7.107], [1.713, 2.352, 2.905], [7.158, 2.04, 9.068], [7.725, 9.579, 2.914], [0.526, 5.07, 8.388], [5.44, 10.438, 9.515], [4.389, 6.18, 2.605], [10.153, 3.205, 1.371], [1.447, 4.277, 4.355], [6.396, 5.168, 8.598], [7.001, 1.303, 3.755], [5.313, 7.664, 0.495], [2.785, 4.624, 7.104], [8.173, 10.5, 8.697], [10.379, 6.175, 5.657], [8.937, 6.526, 8.03], [5.033, 3.965, 6.158], [9.807, 0.814, 6.001], [8.888, 0.946, 0.814], [0.012, 5.698, 0.76], [9.584, 9.022, 4.802], [2.305, 2.194, 9.071], [7.046, 8.384, 7.999], [7.848, 9.169, 0.364], [6.803, 2.254, 0.994], [5.394, 8.441, 3.199], [4.517, 1.134, 7.595], [4.516, 3.649, 3.482], [3.822, 1.011, 2.907], [4.914, 3.235, 9.082], [4.836, 1.19, 5.149], [1.588, 10.525, 7.35], [3.192, 9.332, 2.018], [10.504, 1.871, 8.62], [2.566, 4.387, 1.422], [3.64, 9.34, 4.773], [1.468, 0.29, 4.713], [10.442, 9.464, 10.479], [7.809, 4.449, 1.438], [9.666, 0.801, 3.271], [0.1, 7.317, 9.47], [7.841, 3.54, 6.488], [9.746, 5.639, 3.268], [7.218, 3.906, 3.944], [5.686, 10.203, 1.418], [10.345, 3.335, 6.395], [7.145, 6.691, 2.448], [4.344, 9.345, 7.151], [8.739, 3.975, 9.315], [2.686, 7.629, 0.217], [2.379, 7.43, 7.775], [9.674, 3.221, 3.885], [8.388, 6.644, 10.476]], "Ti": [[3.506, 2.713, 2.111], [3.599, 7.753, 6.569], [8.738, 6.105, 1.605], [6.603, 8.406, 1.766], [0.358, 9.824, 6.148], [4.003, 1.557, 9.329], [9.713, 5.473, 9.535], [4.556, 4.752, 8.044]]}}, "structure_relaxed_by_dft": {"cubic_cell_side_angstrom": 10.588, "positions_angstrom": {"Hf": [[0.474, 6.989, 7.367], [6.287, 2.66, 5.303], [8.529, 2.449, 2.215], [9.451, 9.918, 1.809], [1.923, 0.22, 2.654], [6.188, 10.218, 7.442], [7.074, 0.527, 10.51], [5.387, 10.431, 3.631], [8.678, 2.1, 7.7], [1.298, 3.303, 7.694], [6.768, 3.742, 10.075], [8.974, 4.684, 5.161], [6.984, 6.508, 7.216], [3.748, 5.879, 0.605], [3.25, 0.37, 6.112], [0.532, 2.176, 4.782], [3.254, 4.444, 5.136], [6.045, 4.937, 2.627], [8.249, 10.544, 4.767], [8.801, 8.482, 9.157], [10.588, 7.445, 3.982], [0.772, 7.687, 0.766], [4.157, 9.274, 0.22], [1.001, 0.463, 9.604], [3.445, 7.746, 3.414], [0.726, 4.329, 2.383]], "O": [[7.581, 6.121, 5.418], [3.356, 6.483, 5.04], [1.589, 6.847, 2.733], [6.524, 9.647, 5.387], [0.686, 9.19, 2.539], [2.24, 2.35, 6.035], [5.343, 4.613, 0.778], [3.577, 5.458, 9.32], [7.267, 1.138, 6.442], [1.267, 8.211, 5.556], [10.086, 8.843, 7.508], [2.892, 10.385, 9.705], [4.031, 1.978, 0.575], [1.128, 0.766, 0.936], [9.545, 7.771, 2.012], [4.925, 6.589, 7.114], [1.696, 2.347, 2.91], [7.131, 2.029, 9.043], [7.716, 9.55, 2.912], [0.528, 5.058, 8.363], [5.426, 10.393, 9.484], [4.377, 6.154, 2.605], [10.123, 3.205, 1.351], [1.44, 4.272, 4.358], [6.38, 5.145, 8.575], [6.991, 1.303, 3.737], [5.317, 7.632, 0.486], [2.765, 4.618, 7.073], [8.147, 10.474, 8.668], [10.344, 6.17, 5.644], [8.918, 6.494, 8.0], [5.016, 3.96, 6.151], [9.773, 0.823, 6.001], [8.853, 0.95, 0.822], [0.019, 5.684, 0.765], [9.568, 9.006, 4.797], [2.293, 2.187, 9.067], [7.027, 8.361, 7.974], [7.835, 9.151, 0.366], [6.763, 2.256, 0.996], [5.391, 8.409, 3.195], [4.51, 1.124, 7.575], [4.517, 3.64, 3.486], [3.808, 1.028, 2.91], [4.904, 3.219, 9.061], [4.825, 1.197, 5.134], [1.579, 10.508, 7.341], [3.196, 9.32, 2.01], [10.478, 1.864, 8.598], [2.564, 4.372, 1.43], [3.626, 9.369, 4.709], [1.454, 0.283, 4.714], [10.415, 9.436, 10.451], [7.796, 4.435, 1.417], [9.658, 0.804, 3.274], [0.09, 7.291, 9.445], [7.813, 3.542, 6.465], [9.72, 5.626, 3.26], [7.218, 3.89, 3.915], [5.67, 10.175, 1.413], [10.318, 3.339, 6.378], [7.137, 6.667, 2.423], [4.329, 9.321, 7.1], [8.724, 3.951, 9.258], [2.684, 7.61, 0.231], [2.37, 7.414, 7.794], [9.657, 3.222, 3.859], [8.374, 6.623, 10.444]], "Ti": [[3.506, 2.711, 2.108], [3.586, 7.719, 6.583], [8.738, 6.075, 1.599], [6.605, 8.378, 1.772], [0.356, 9.806, 6.144], [3.993, 1.552, 9.308], [9.701, 5.447, 9.515], [4.541, 4.736, 8.022]]}}, "run_times": ["melt and quench on the learned potential PET-MAD-S 1.6, 6 runs (99 to 102 atoms): 7,984 to 8,652 s each on 4 vCPUs (AMD EPYC).", "r²SCAN+rVV10 relaxation in VASP, 6 runs (99 to 102 atoms): 374 to 1,021 s each on 16 vCPUs (AMD EPYC, Intel Xeon).", "r²SCAN response to a field in VASP, 4 runs (99 to 102 atoms): 956 to 2,204 s each on 16 vCPUs (AMD EPYC, Intel Xeon).", "r²SCAN+rVV10 force constants in VASP, 4 runs (99 to 102 atoms): 740 to 1,747 s each on 16 vCPUs (AMD EPYC, Intel Xeon).", "r²SCAN+rVV10 elastic constants in VASP, 6 runs (99 to 102 atoms): 1,173 to 2,458 s each on 16 vCPUs (AMD EPYC, Intel Xeon).", "HSE06 levels in VASP, 4 runs (99 to 102 atoms): 217 to 333 s each on 16 vCPUs (AMD EPYC, Intel Xeon).", "r²SCAN optical spectrum in VASP, 4 runs (99 to 102 atoms): 573 to 1,189 s each on 16 vCPUs (AMD EPYC, Intel Xeon)."]}